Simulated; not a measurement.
{"formula": "BiSbO4", "space_group": "C2/c", "property": "phonon spectrum", "method": {"name": "harmonic phonons by finite displacements in r²SCAN", "program": "The DFT code for the forces and phonopy 4.13 for the interpolation, with our own scripts for the force constants and sums", "known_error": "In our tests of r²SCAN on insulators without moments, the highest optical frequency at Γ, without any longitudinal shift, was typically 1.3% from the measured one (91 crystals) and the entropy at 298 K 1.2% (62), with nine in ten within about 6 and 4%, but one soft polar mode was 30% too low."}, "notes": ["The force constants are from frozen waves at 6 distinct wavevectors, on a superlattice that is at least 9 Å across.", "The LO–TO splitting is from Born charges and ε∞ found by perturbation theory with r²SCAN.", "On a superlattice under 10 Å across the displacements may be off by 5% or more, since it has few of the long waves on which they rest.", "The sums over the modes are given whether or not the crystal survives to each temperature, and leave out anharmonicity and thermal expansion.", "An instability between the calculated wavevectors could be missed, as could a weak one to a uniform strain.", "The Debye temperature is that of a Debye spectrum with the same mean frequency, and can lie far from the usual one, which rests on the sound waves.", "The dispersion's lines are in the reciprocal axes of the conventional cell, and run from Γ up to the wave that doubles the primitive cell. A point with * is interpolated, which is least sure for the lowest branches, and can make a real mode imaginary. At ζ = 0 the longitudinal modes have their shift for that direction. On a superlattice under 10 Å across, a low mode with * can be off by half or more, as one was in our test of HfVGe.", "Wavevectors q are in the reciprocal axes of the conventional cell.", "The vibrations are calculated without spin–orbit coupling, which can shift them with such heavy atoms.", "The remaining notes are on the crystal's structure and ground state.", "With spin–orbit coupling a gap in r²SCAN is usually too narrow, so it needn't be nearer the real one than the gap without."], "structure": {"cell": {"a": 12.056, "b": 4.917, "c": 5.507, "beta": 104.96}, "sites": [["Bi", "4e", 0, 0.2379, 0.25], ["Sb", "4c", 0.25, 0.25, 0], ["O", "8f", 0.0963, 0.0921, 0.9614], ["O", "8f", 0.1879, 0.4599, 0.6828]], "relaxed_in": "r²SCAN", "starting_structure": "a measured one from the Crystallography Open Database"}, "values": {"has_imaginary_modes": false, "highest_frequency_cm-1": 782, "optical_frequencies_at_gamma_cm-1": [59, 78, 122, 136, 141, 155, 158, 203, 211, 226, 249, 257, 263, 273, 283, 323, 332, 373, 392, 396, 414, 419, 450, 468, 513, 574, 602, 622, 633, 666, 702, 725, 774], "frequencies_at_zone_boundary_cm-1": {"q = (1, 0, 0)": [33, 36, 78, 85, 101, 118, 121, 124, 145, 182, 196, 203, 240, 252, 277, 280, 283, 285, 294, 308, 346, 394, 427, 432, 434, 466, 500, 516, 572, 596, 643, 652, 702, 715, 758, 769], "q = (1/2, 1/2, 1/2)": [52, 58, 60, 94, 113, 131, 135, 158, 178, 194, 204, 211, 221, 247, 250, 263, 274, 289, 335, 350, 376, 390, 408, 419, 443, 454, 486, 497, 563, 615, 639, 657, 686, 724, 748, 764], "q = (0, 0, 1/2)": [57, 57, 79, 79, 133, 133, 157, 157, 170, 170, 194, 194, 232, 232, 274, 274, 287, 287, 326, 326, 390, 390, 417, 417, 447, 447, 513, 513, 605, 605, 656, 656, 672, 672, 768, 768], "q = (1/2, 1/2, 0)": [65, 69, 70, 102, 109, 134, 136, 146, 157, 168, 205, 211, 229, 237, 262, 264, 271, 290, 322, 336, 364, 395, 414, 423, 432, 451, 471, 501, 583, 609, 616, 650, 677, 702, 772, 774], "q = (1, 0, 1/2)": [76, 76, 85, 85, 117, 117, 145, 145, 181, 181, 217, 217, 227, 227, 267, 267, 294, 294, 314, 314, 388, 388, 395, 395, 436, 436, 522, 522, 586, 586, 634, 634, 712, 712, 761, 761]}, "dispersion_cm-1": {"(ζ, 0, 0)": {"ζ = 0": [0, 0, 0, 59, 78, 122, 136, 141, 158, 197, 211, 224, 226, 249, 257, 266, 273, 285, 323, 332, 375, 392, 396, 414, 450, 468, 513, 515, 574, 602, 633, 651, 702, 725, 739, 774], "ζ = 1/2*": [27, 28, 65, 74, 77, 116, 130, 132, 152, 195, 204, 207, 244, 244, 262, 274, 276, 289, 309, 321, 358, 395, 411, 421, 446, 467, 507, 515, 573, 597, 639, 652, 709, 711, 751, 771], "ζ = 1": [33, 36, 78, 85, 101, 118, 121, 124, 145, 182, 196, 203, 240, 252, 277, 280, 283, 285, 294, 308, 346, 394, 427, 432, 434, 466, 500, 516, 572, 596, 643, 652, 702, 715, 758, 769]}, "(0, ζ, 0)": {"ζ = 0": [0, 0, 0, 59, 78, 127, 136, 141, 155, 158, 203, 211, 226, 249, 263, 273, 283, 320, 323, 368, 373, 392, 409, 414, 419, 450, 468, 516, 574, 602, 622, 666, 694, 725, 750, 774], "ζ = 1/2*": [65, 71, 75, 87, 124, 131, 136, 148, 152, 171, 202, 214, 226, 238, 259, 265, 271, 296, 316, 339, 364, 401, 402, 427, 436, 447, 470, 503, 580, 609, 615, 654, 672, 707, 762, 782], "ζ = 1": [33, 36, 78, 85, 101, 118, 121, 124, 145, 182, 196, 203, 240, 252, 277, 280, 283, 285, 294, 308, 346, 394, 427, 432, 434, 466, 500, 516, 572, 596, 643, 652, 702, 715, 758, 769]}, "(0, 0, ζ)": {"ζ = 0": [0, 0, 0, 59, 93, 122, 136, 141, 157, 158, 211, 225, 226, 249, 257, 264, 273, 297, 323, 332, 392, 396, 408, 414, 450, 468, 505, 513, 574, 602, 633, 651, 702, 725, 726, 774], "ζ = 1/4*": [37, 48, 63, 64, 119, 135, 138, 139, 159, 175, 198, 212, 231, 237, 254, 274, 291, 294, 316, 333, 392, 393, 411, 417, 450, 454, 505, 518, 588, 606, 637, 654, 692, 693, 752, 774], "ζ = 1/2": [57, 57, 79, 79, 133, 133, 157, 157, 170, 170, 194, 194, 232, 232, 274, 274, 287, 287, 326, 326, 390, 390, 417, 417, 447, 447, 513, 513, 605, 605, 656, 656, 672, 672, 768, 768]}}, "density_of_states": {"bin_width_cm-1": 40, "percent_of_modes": [1, 8, 5, 10, 6, 8, 9, 6, 4, 6, 6, 6, 4, 0, 4, 4, 4, 4, 3, 4]}, "mean_frequency_cm-1": 351, "mean_frequency_by_element_cm-1": {"Bi": 109, "Sb": 239, "O": 440}, "debye_temperature_of_the_mean_frequency_K": 674, "widest_gap_cm-1": 33, "branch_groups": [{"branches": 28, "range_cm-1": [0, 530], "kinetic_energy_percent": {"O": 58, "Bi": 21, "Sb": 21}}, {"branches": 8, "range_cm-1": [563, 782], "kinetic_energy_percent": {"O": 97}}], "zero_point_energy_meV_per_atom": 65.4, "vibrational_free_energy_meV_per_atom": {"50 K": 65, "100 K": 63, "200 K": 53, "298 K": 35, "600 K": -56, "1000 K": -232}, "vibrational_entropy_J_per_K_mol_atoms": {"50 K": 1.9, "100 K": 5.9, "200 K": 14.1, "298 K": 21.0, "600 K": 35.9, "1000 K": 48.1}, "isochoric_heat_capacity_J_per_K_mol_atoms": {"50 K": 3.5, "100 K": 8.4, "200 K": 15.4, "298 K": 19.1, "600 K": 23.1, "1000 K": 24.2}, "isochoric_specific_heat_at_298_K_J_per_g_K": 0.291, "mean_on_site_force_constant_N_per_m": {"Bi": 215, "Sb": 538, "O": 217}, "rms_displacement_along_one_axis_at_298_K_Å": {"Bi": 0.078, "Sb": 0.055, "O": 0.083}, "rms_displacement_along_one_axis_at_0_K_Å": {"Bi": 0.031, "Sb": 0.028, "O": 0.056}, "rms_displacement_by_axis_at_298_K_Å": {"Bi": {"a": 0.083, "b": 0.068, "c": 0.08}, "Sb": {"a": 0.053, "b": 0.057, "c": 0.054}, "O": {"a": 0.077, "b": 0.089, "c": 0.081}}}, "measured": ["The measured highest Raman-active phonon that isn't an LO mode is 783 cm⁻¹, at room temperature, by Raman scattering, on a polycrystal (Errandonea et al., Inorganic Chemistry, 2016).", "A measured frequency includes anharmonicity, which a harmonic one leaves out, and a mode that the measurement doesn't see can lie higher."], "ground_state": {"method": "r²SCAN", "program": "dft", "energy_above_hull_meV_per_atom": 0, "magnetic_order": "none"}, "notes_on_the_results": {"notes": ["The optical frequencies at Γ are without the shift of the longitudinal modes, which takes none above the highest.", "The zone's boundary is listed only where a wave doubles the cell. The softest mode there has 78% of its kinetic energy on Bi and 14% on Sb. Bi moves furthest.", "The remaining notes are on the crystal's structure and ground state.", "Without spin–orbit coupling, a wide gap in r²SCAN of an oxide of Bi is typically within about 10% of the measured edge of absorption."]}, "run_times": {"this_property": ["r²SCAN single point, 23 runs (12 atoms, 120 k-points): 12 to 47 s each on 4 vCPUs, summing to 11 min.", "r²SCAN single point, 68 runs (24 atoms, 60 k-points): 8 to 28 s each on 16 vCPUs, summing to 14 min.", "r²SCAN DFPT permittivity and Born charges with their ground state (12 atoms, 60 k-points, further k-points of its own for the field's response): 13 s on 16 vCPUs (AMD EPYC).", "phonopy, phonon spectrum and thermal properties from given force constants (12 atoms): 6 s on 4 vCPUs (AMD EPYC).", "phonopy, phonon density of states from given force constants (12 atoms): 3 s on 4 vCPUs (AMD EPYC).", "phonopy, phonon dispersion from given force constants (12 atoms): 2 s on 4 vCPUs (AMD EPYC).", "Together these used 4.6 vCPU-hours."]}}